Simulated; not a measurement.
{"conductor": "Cu (fcc)", "boundary": "Σ17 (410)[001] symmetric tilt boundary", "disorientation_deg": 28.1, "guest": "B", "series": ["The resistance that guests add to the Σ17 (410)[001] symmetric tilt boundary of Cu (fcc)", "The resistance that B adds to conductors' grain boundaries"], "method": "Landauer transmission at zero bias between two semi-infinite perfect crystals, from plane-wave PAW DFT in our DFT code, in r²SCAN, PBEsol and LAK (the meta-GGA of Lebeda, Aschebrock and Kümmel), all on one structure. The junction's potential comes from a slab of 112 atoms, with about 15 Å or more of each crystal, k-points that span 38 Å or more, a Gaussian smearing of 0.1 eV and no search for lower electronic states. Each crystal's potential comes from a bulk run of its own. The plane waves fade out smoothly around 450 eV in r²SCAN, 360 eV in PBEsol and 570 eV in LAK. The conductance per area, G, is averaged over the electrons' energies at 300 K, with the atoms at rest, and is summed over 1,196 inequivalent k-points in r²SCAN, which the program refined. With G₁ and G₂ the perfect crystals' ballistic conductances, the specific resistance is 1/G − (1/G₁ + 1/G₂)/2, a formula that takes the arriving electrons' directions to be randomised. 1 fΩ m² is 10⁻¹⁵ Ω m². Those sizes and methods are of the cell with 3.79 guests per nm². The clean boundary has the same cutoffs, in its own repeat.", "structure_found_by": "The clean boundary is flat, ordered and at 0 K. 1,750 trials on interatomic potentials, ranked by the learned potential PET-MAD, proposed its forms. r²SCAN relaxed the best in a periodic bicrystal, whose boundaries are about 12 Å apart, and this is the lowest that ended soundly, or the simplest that ties with it. It was then set between two perfect crystals at r²SCAN's lattice, which were held at the offset of that bicrystal's grains, and r²SCAN relaxed the 18 Å between them again, in a slab with about 7 Å or more of each. At 1.26 guests per nm², a learned potential proposed the guest's sites, r²SCAN relaxed 7 of them, and the lowest sound one was taken. Each denser cell starts from that site in a smaller repeat, with no new search, so it needn't be the lowest form at its coverage, and whether it would form wasn't calculated. Every cell was relaxed as a bicrystal with guests at one of its two boundaries, whose grains could part and slide, and then between perfect crystals as the clean one was. The guests are an ordered array, and not a random one. The dilute guest had no moment over 0.1 μB, so no cell has spin.", "tests": "On 15 ordered grain boundaries in 11 conductors, 25 Å of each crystal in the slab changed the resistance by at most 0.5%. Relaxing a region about 10 Å thicker around each of those boundaries changed its resistance by at most 2%. As a second code, SIESTA with TBtrans repeated 200 of our smaller ordered boundaries in PBEsol, on the same structures and by the same formula. Of those, 95 had a guest, and 183 were drawn at random. It gave no result on 2 more. Our DFT code's whole resistance differed from SIESTA's by a median 1.3%, and by at most 20%. In seven null tests, in which the guest was the host's own atom in a shaken supercell, the resistance came within 1.5% of the clean boundary's, and our margin for a real change is twice that. Without the refined run, what the guests add in the main method moved by a median 0.2% of the clean boundary's resistance, and by at most 3%, in 51 cells of 19 cases. A null test at copper's coherent twin was then 3.6% off, so without that run the margin is 7% at a boundary that reflects under a tenth.", "lab_check": "We found no usable measurement of what a known amount of an impurity adds to a boundary's resistance. On elemental metals' clean boundaries this method missed its lab check, as in earlier studies, since real polycrystals resisted up to several times as much.", "the_dilute_site": {"about": "In r²SCAN, PBEsol and RPBE, on r²SCAN's structures, scaled to each method's lattice, at a fixed length and at 0 K. A negative energy favours the boundary over the guest's lowest site in the bulk. In 20 tests, twice the area moved such an energy by about 0.04 eV on average (3 to 6% of the mean size), and by 0.2 eV at most. The lab check above isn't of these energies.", "sort": "an added atom", "distance_from_the_boundary's_plane_A": 0.01, "segregation_energy_eV": {"r²SCAN": -1.56, "PBEsol": -1.64, "RPBE": -1.23}}, "by_coverage": [{"guests_per_nm2": 1.26, "guests'_spacing_along_their_rows_and_between_those_A": [9.1, 8.7], "doubts": ["Some of these results are doubtful; see the notes after them."], "results": {"r²SCAN": {"specific_resistance_fOhm_m2": 0.162, "conductance_per_fOhm_m2": 0.9594, "perfect_crystal's_ballistic_conductance_per_fOhm_m2": 1.14, "percent_of_channels_reflected": 15.6, "program's_estimate_of_the_k_sum's_error_in_the_conductance_percent": 0.6}, "PBEsol": {"specific_resistance_fOhm_m2": 0.159, "conductance_per_fOhm_m2": 0.9643, "perfect_crystal's_ballistic_conductance_per_fOhm_m2": 1.14, "percent_of_channels_reflected": 15.3, "program's_estimate_of_the_k_sum's_error_in_the_conductance_percent": 0.5}, "LAK": {"specific_resistance_fOhm_m2": 0.17, "conductance_per_fOhm_m2": 0.9507, "perfect_crystal's_ballistic_conductance_per_fOhm_m2": 1.13, "percent_of_channels_reflected": 16.1, "program's_estimate_of_the_k_sum's_error_in_the_conductance_percent": 0.6}}, "clean_boundary's_specific_resistance_fOhm_m2": {"r²SCAN": 0.129, "PBEsol": 0.128, "LAK": 0.133}, "added_resistance_fOhm_m2": {"r²SCAN": 0.033, "PBEsol": 0.031, "LAK": 0.036}, "added_as_percent_of_the_clean": {"r²SCAN": 26, "PBEsol": 24, "LAK": 27}, "agreement": "All 3 methods with a value have it raise the resistance, by 24% to 27%.", "in_r²SCAN": {"guest's_neighbours_within_1.25_times_its_shortest_bonds_A": {"Cu": [2.12, 2.12, 2.16, 2.16, 2.16, 2.16, 2.16, 2.35, 2.35]}, "widening_over_the_clean_boundary_A": 0.06, "grains'_slide_from_the_start_A": 0.0, "largest_change_in_a_distance_under_3.5_A_from_the_start_A": 0.05, "guest's_Bader_charge_e": -0.36}, "notes_on_the_results": {"doubts": ["In r²SCAN and PBEsol and LAK this cell or the clean one lacks the second, refined self-consistent run, so their difference is less sure."]}}, {"guests_per_nm2": 3.79, "guests'_spacing_along_their_rows_and_between_those_A": [3.6, 7.4], "doubts": ["Some of these results are doubtful; see the notes after them."], "results": {"r²SCAN": {"specific_resistance_fOhm_m2": 0.308, "conductance_per_fOhm_m2": 0.8414, "perfect_crystal's_ballistic_conductance_per_fOhm_m2": 1.14, "percent_of_channels_reflected": 25.9, "program's_estimate_of_the_k_sum's_error_in_the_conductance_percent": 0.5}, "PBEsol": {"specific_resistance_fOhm_m2": 0.303, "conductance_per_fOhm_m2": 0.8464, "perfect_crystal's_ballistic_conductance_per_fOhm_m2": 1.14, "percent_of_channels_reflected": 25.7, "program's_estimate_of_the_k_sum's_error_in_the_conductance_percent": 0.4}, "LAK": {"specific_resistance_fOhm_m2": 0.319, "conductance_per_fOhm_m2": 0.8317, "perfect_crystal's_ballistic_conductance_per_fOhm_m2": 1.13, "percent_of_channels_reflected": 26.5, "program's_estimate_of_the_k_sum's_error_in_the_conductance_percent": 0.5}}, "clean_boundary's_specific_resistance_fOhm_m2": {"r²SCAN": 0.129, "PBEsol": 0.128, "LAK": 0.133}, "added_resistance_fOhm_m2": {"r²SCAN": 0.179, "PBEsol": 0.175, "LAK": 0.186}, "added_as_percent_of_the_clean": {"r²SCAN": 139, "PBEsol": 137, "LAK": 139}, "agreement": "All 3 methods with a value have it raise the resistance, by 137% to 139%.", "in_r²SCAN": {"guest's_neighbours_within_1.25_times_its_shortest_bonds_A": {"Cu": [2.1, 2.1, 2.11, 2.2, 2.2, 2.2, 2.2, 2.43, 2.43]}, "widening_over_the_clean_boundary_A": 0.14, "grains'_slide_from_the_start_A": 0.01, "largest_change_in_a_distance_under_3.5_A_from_the_start_A": 0.11, "guest's_Bader_charge_e": -0.36}, "notes_on_the_results": {"doubts": ["In r²SCAN and PBEsol and LAK this cell or the clean one lacks the second, refined self-consistent run, so their difference is less sure."]}}], "the_boundary": {"about": "In r²SCAN, for the clean boundary in the periodic bicrystal. A bond joins atoms within 3.05 Å. An atom is disturbed if its neighbours lie, as a root mean square, over a tenth of the shortest bond from their places in either grain.", "lattice_constants_A": [3.576, 3.576, 3.576], "energy_J_m2": 0.984, "excess_volume_A3_per_A2": 0.25, "repeat's_area_A2": 26.4, "the_boundary's_plane_is": "a mirror", "disturbed_atoms_per_nm2": 26.6, "net_bonds_missing_per_nm2": 11.4, "shortest_distances_A": {"bicrystal": {"Cu–Cu": 2.31}, "bulk": {"Cu–Cu": 2.53}}}, "structure_at_3.79_guests_per_nm2": {"guest's_place_among_the_atoms_between_counted_from_0": 21, "repeat_in_the_plane_A": [[3.5757, 0.0, 0.0], [-1.7878, 7.3714, 0.0]], "lower_crystal": {"fills_the_heights_below_A": 2.964, "vectors_A": [[-3.5757, 0.0, 0.0], [-1.7878, -7.3714, 0.0], [-1.7878, -1.7344, 0.4336]], "atoms_A": [["Cu", 0.003, 4.554, 5.782]]}, "atoms_between_A": [["Cu", 0.003, 0.216, 3.188], ["Cu", 0.003, 5.857, 3.62], ["Cu", 1.791, 4.128, 4.05], ["Cu", 0.003, 2.392, 4.478], ["Cu", 1.791, 0.654, 4.92], ["Cu", 1.791, 6.286, 5.368], ["Cu", 0.003, 4.558, 5.795], ["Cu", 1.791, 2.832, 6.207], ["Cu", 0.003, 1.098, 6.64], ["Cu", 0.003, 6.723, 7.097], ["Cu", 1.791, 4.973, 7.556], ["Cu", 0.003, 3.253, 7.963], ["Cu", 1.791, 1.559, 8.37], ["Cu", 1.791, 7.185, 8.785], ["Cu", 0.003, 5.366, 9.259], ["Cu", 1.791, 3.642, 9.782], ["Cu", 0.003, 2.052, 10.174], ["Cu", 1.791, 0.246, 10.445], ["Cu", 1.791, 5.771, 10.879], ["Cu", 1.791, 2.363, 12.058], ["Cu", 0.003, 0.544, 12.058], ["B", 0.003, 6.273, 12.058], ["Cu", 0.003, 4.159, 12.064], ["Cu", 1.791, 5.773, 13.238], ["Cu", 1.791, 0.247, 13.671], ["Cu", 0.003, 2.052, 13.942], ["Cu", 1.791, 3.643, 14.333], ["Cu", 0.003, 5.366, 14.857], ["Cu", 1.791, 7.186, 15.332], ["Cu", 1.791, 1.56, 15.746], ["Cu", 0.003, 3.254, 16.153], ["Cu", 1.791, 4.974, 16.56], ["Cu", 0.003, 6.724, 17.02], ["Cu", 0.003, 1.099, 17.476], ["Cu", 1.791, 2.833, 17.909], ["Cu", 0.003, 4.559, 18.321], ["Cu", 1.791, 6.287, 18.749], ["Cu", 1.791, 0.655, 19.197], ["Cu", 0.003, 2.393, 19.638], ["Cu", 1.791, 4.13, 20.066], ["Cu", 0.003, 5.859, 20.497], ["Cu", 0.003, 0.217, 20.928]], "upper_crystal": {"fills_the_heights_above_A": 21.152, "vectors_A": [[3.5757, 0.0, 0.0], [1.7878, 7.3714, 0.0], [1.7878, 1.7344, 0.4336]], "atoms_A": [["Cu", 0.003, 4.556, 18.334]]}}, "run_times": ["r²SCAN relaxation between two leads, in our DFT code (73 atoms): 11 s on one H200.", "r²SCAN relaxation of a bicrystal and its third vector, in our DFT code, 2 runs (162 to 163 atoms): 42 to 124 s each on 32 vCPUs (AMD EPYC).", "r²SCAN relaxation between two leads, in our DFT code, 2 runs (74 to 220 atoms): 150 to 529 s each on 32 vCPUs (AMD EPYC, Intel Xeon).", "r²SCAN transmission in our DFT code, 2 runs (111 to 334 atoms): 91 to 579 s each on one H100.", "PBEsol transmission in our DFT code, 2 runs (111 to 334 atoms): 68 to 469 s each on one H100.", "LAK transmission in our DFT code, 2 runs (111 to 334 atoms): 75 to 711 s each on one H100.", "r²SCAN relaxation of a bicrystal and its third vector, in our DFT code, 2 runs (54 to 55 atoms): 29 to 170 s each on 16 vCPUs (Intel Xeon, Intel Xeon 6975P-C).", "r²SCAN transmission in our DFT code (112 atoms): 1,582 s on 32 vCPUs (AMD EPYC).", "PBEsol transmission in our DFT code (112 atoms): 1,641 s on 32 vCPUs (AMD EPYC).", "LAK transmission in our DFT code (112 atoms): 1,675 s on 32 vCPUs (Intel Xeon)."]}